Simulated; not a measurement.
{"fragment": "AlHCl2", "formula": "AlHCl2", "face": "Cu(111)", "about": "Part of a network of reactions for the thermal atomic layer deposition of Cu on itself. The slab was cut from the crystal at rev-vdW-DF2's lattice (a = 3.608 Å), and is 6.2 Å thick, with its lowest 50% of atoms held. In rev-vdW-DF2's tests of this slab with Cl, CO and an adatom, a finer k-mesh than the energies' moved an energy of adsorption by up to 0.02 eV (1.4%), a wider cell (where the site was the same) by 0.03 eV (2.2%), and more held layers by 0.04 eV (3.0%), where the percentages are of those energies' mean size.", "method": "Plane-wave PAW DFT. rev-vdW-DF2 made the structures and vibrations, from starts that learned potentials proposed, and r²SCAN+rVV10, optB88-vdW and RPBE are single points on those structures. optB88-vdW is close kin to rev-vdW-DF2, so their agreement shows little, and RPBE has no dispersion, so it binds large fragments too weakly. A star marks what is adsorbed. Each fragment is alone in its cell on a clean face, where a film that grows is crowded and rough. Energies are electronic, with no zero-point energy unless they say so. The slab is Cu64, with its lowest 32 atoms held, in a cell of 0.90 nm² by 22.5 Å, with a dipole correction. Its k-mesh is 2×2 shifted for structures and 4×4 shifted for energies, which are extrapolated from a Gaussian smearing of 0.2 eV. Each energy had a search for lower electronic states. rev-vdW-DF2's also tested for a magnet, and the other methods have spin only where it found one. Free molecules and solids were relaxed in rev-vdW-DF2 too, in cells and meshes of their own, and each method has one cutoff for them and the slab. Atoms count as bonded within 1.22 times the sum of their covalent radii plus 0.1 Å, and hollows of different stacking aren't told apart. Wavenumbers are with the slab held still, so by the reduced mass the stretch of a bond to one of its atoms is too low, by up to about half where that atom is much the lighter.", "search": "The learned potential PET-MAD relaxed 112 starts, which were made by docking it at random sites. It then tried 64 changes to the lowest. Another learned potential relaxed 144 more starts. DFT relaxed 5 of the proposed structures.", "known_errors": ["Against 9 binding energies of H, O and small molecules on Ru, Rh and Ir, derived from measurements, the mean absolute error was 0.33 eV (29% of the mean size) in rev-vdW-DF2, 0.49 (43%) in r²SCAN+rVV10, 0.33 (29%) in optB88-vdW and 0.29 (25%) in RPBE. In rev-vdW-DF2, all of them were too strong. RPBE's error is mostly that of NH₃ and two alkanes, which it binds too weakly or not at all. In rev-vdW-DF2, 7 differences between them of over 0.2 eV (0.61 on average) were 25% off, and 100% had the right sign. So rev-vdW-DF2 missed our pass mark (0.2 eV and 25%, with differences under 50% off and 85% right in sign). Trends between faces are barely tested. No measured case had a halogen, a precursor or a large ligand, or was on Mo or a compound.", "In all 26 whole reactions that were checked against tabulated enthalpies (of metal halides, carbonyls and RuO₄), all four methods put the way from the gaseous precursor to the film too far uphill, by a mean 1.6 to 1.9 eV a molecule (47% to 57% of the mean size). Their spread doesn't show this error, and how it's shared among the steps is unknown.", "A random 75 early fragments were searched again, about three times as hard and from another seed. In rev-vdW-DF2 that found a state over 0.1 eV lower (3% of a mean formation energy) in 6 of them, by at most 0.8 eV. The larger ones among them had had about 50 to 65 starts on PET-MAD, where later ones have 112."], "first_starts_that_became_something_else_on_PET-MAD": {"AlCl2* + H*": 26}, "adsorption_energy_eV": {"reaction": "AlHCl2(g) → AlHCl2*", "rev-vdW-DF2": -1.43, "r²SCAN+rVV10": -1.88, "optB88-vdW": -1.41, "RPBE": -0.62, "range": "1.26 eV, 94% of their mean size (0.47 eV without RPBE)", "signs": "agree"}, "formation_energy_eV": {"reaction": "Al(solid) + 2 HCl(g) → AlHCl2* + 0.5 H2(g)", "rev-vdW-DF2": -3.1, "r²SCAN+rVV10": -3.55, "optB88-vdW": -3.32, "RPBE": -2.25, "range": "1.30 eV, 43% of their mean size (0.45 eV without RPBE)", "signs": "agree"}, "desorption": {"about": "Whole, by detailed balance with an ideal gas, assuming that every collision sticks with no barrier, on 15 sites a nm². It may react sooner. The adsorbate's atoms vibrate harmonically on a rigid slab, with imaginary modes and those under 50 cm⁻¹ raised to that, which understates the entropy of what is loosely bound.", "°C": [200, 300, 400], "rev-vdW-DF2_zero_point_change_on_adsorbing_eV": 0.01, "free_energy_of_adsorption_at_10_Pa_eV": {"rev-vdW-DF2": [-0.2, 0.04, 0.29], "r²SCAN+rVV10": [-0.64, -0.4, -0.16], "optB88-vdW": [-0.18, 0.06, 0.31], "RPBE": [0.61, 0.86, 1.1]}, "log10_rate_constant_per_s": {"rev-vdW-DF2": [1.8, 4.3, 6.0], "r²SCAN+rVV10": [-2.9, 0.4, 2.7], "optB88-vdW": [2.0, 4.4, 6.1], "RPBE": [10.4, 11.4, 12.1], "range": [13.3, 11.0, 9.4], "range_without_RPBE": [4.9, 4.0, 3.4]}}, "in_rev-vdW-DF2": {"bonded": "Al to 3 Cu; Cl to 1 Cu; H to 1 Cu", "bonds_to_the_slab_Å": {"Al1–Cu(s)": [2.42, 2.47, 2.83], "Cl2–Cu(s)": [2.59], "H4–Cu(s)": [1.62]}, "own_bonds_Å": {"Al1–Cl2": 2.19, "Al1–Cl3": 2.11, "Al1–H4": 1.79}, "bader_charge_e": 0.11, "bader_charges_e": {"Al1": 2.15, "Cl2": -0.74, "Cl3": -0.79, "H4": -0.5}, "work_function_eV": {"clean": 5.02, "with_it": 5.49}, "d_band_centre_of_the_bonded_atoms_when_clean_eV": -2.44, "largest_move_of_a_slab_atom_Å": 0.1, "wavenumbers_cm-1": "23 42 54 69 112 164 202 399 444 520 1006 1371", "structure_Å": "Al1 0.00 0.00 2.05; Cl2 -1.83 1.03 2.67; Cl3 0.87 -1.23 3.54; H4 1.09 1.35 1.62; Cu(s) -0.46 -1.21 -0.05; Cu(s) -1.77 1.02 0.09; Cu(s) 0.87 1.05 0.05"}, "run_times": ["a search for a fragment's poses with the learned potential PET-MAD (68 atoms): 481 s on 16 vCPUs (AMD EPYC).", "relaxations with a learned potential, and not DFT (68 atoms): 16 s on one shared H100.", "rev-vdW-DF2 relaxation of a slab, 6 runs (64 to 68 atoms): 33 to 204 s each on 16 vCPUs (AMD EPYC, Intel Xeon).", "rev-vdW-DF2 single point on a slab, with a search for lower electronic states, 3 runs (64 to 68 atoms): 61 to 600 s each on 16 vCPUs (AMD EPYC, Intel Xeon).", "r²SCAN+rVV10 single point on a slab, with a search for lower electronic states, 2 runs (64 to 68 atoms): 156 to 363 s each on 16 vCPUs (AMD EPYC, Intel Xeon).", "optB88-vdW single point on a slab, with a search for lower electronic states, 2 runs (64 to 68 atoms): 41 to 51 s each on 16 vCPUs (AMD EPYC).", "RPBE single point on a slab, with a search for lower electronic states, 2 runs (64 to 68 atoms): 42 to 89 s each on 16 vCPUs (AMD EPYC, Intel Xeon).", "rev-vdW-DF2 force constants of an adsorbate by finite differences in the DFT code (68 atoms): 817 s on 16 vCPUs (Intel Xeon)."]}